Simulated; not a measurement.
{"material": "P2₁/m Ta₂Se₃(10-1) on Pm-3n V₃Sn(110)", "family": "joints between two conductors", "design": {"substrate": "V3Sn", "film": "Ta2Se3", "fit": 1}, "method": "One abrupt interface between two stoichiometric slabs in vacuum, at 0 K, with the film strained to the substrate. Indices are on the axes of each space group's standard setting. Each crystal was relaxed beforehand in r²SCAN+rVV10 in VASP. The learned potential PET-MAD ranked its faces and endings, and with D3 chose the arrangement, and but for magnetic metals and some other magnets set the film's thinning and inner displacements and each slab's far face, which DFT holds as they are. r²SCAN+rVV10 in our DFT code (PAW, 480 eV, dipole correction) relaxed up to 6 Å on each side of the interface, and the same atoms of each slab alone, for up to three pairs of endings. The values are those of the pair with the highest work of separation less the cost of its two cuts, which is the potential's less what the bare slabs gain in DFT.", "check_against_measurements": {"summary": "The works were compared with published values for 30 pairs. The 6 pairs of solid elements, whose values rest on estimated surface energies, were 0.27 J/m² off (root mean square), but the 24 of a metal on a carbide, nitride or boride, mostly measured as liquid drops and then raised by 28% (the median by which the solid metals' calculated surface energies exceed their liquids' measured surface tensions), were 1.3 J/m² too high on average, and their differences hardly beat predicting none (1.15 against 1.26 J/m²). The work functions of 41 faces, nearly all of elements, were 0.31 eV off, and 0.11 eV too low on average. Works between other compounds, and the distance, are unchecked. About a fifth of the library was added after this comparison: most of its magnets, ordered alloys and semimetals, every crystal of over 24 atoms, and those with Pr, Nd or a noble gas.", "properties": {"work of separation": {"bar": "missed, with an error in a change of 1.18 J/m², against a bar of 0.45 and 1.44 for predicting no change", "least_change_taken_as_resolved": "1.45 J/m²"}, "contact potential": {"bar": "missed, with an error in a change of 0.41 eV, against a bar of 0.30 and 0.82 for predicting no change", "least_change_taken_as_resolved": "0.45 eV"}}}, "warnings": ["Nothing tests how far the two crystals would react in time, or whether this interface could be grown. Other faces, endings or oxygen contents can give very different values."], "substrate": {"formula": "V3Sn", "space_group": "Pm-3n", "lattice_lengths_A": [4.928, 4.928, 4.928], "face": "(110)", "cells_in_the_ending": 1, "outer_planes_before_relaxing": "V₂, V₂ at 0.9 Å, V₂ at 1.7 Å, Sn₂ at 2.6 Å", "on_the_relaxed_bare_face": "each element's outermost atom lies at a depth of 0.0 Å for V and 2.6 Å for Sn", "bare_work_function_eV": 3.84}, "film": {"formula": "Ta2Se3", "space_group": "P2_1/m", "lattice_lengths_A": [6.552, 3.415, 9.216], "face": "(10-1)", "cells_in_the_ending": 1, "outer_planes_before_relaxing": "Se₂, Se at 0.5 Å, Ta at 0.8 Å, Ta₂ at 1.8 Å", "on_the_relaxed_bare_face": "each element's outermost atom lies at a depth of 0.0 Å for Se and 1.0 Å for Ta", "note": "The lattice lengths are the unstrained crystal's, and the bare levels the strained film's.", "bare_work_function_eV": 4.59}, "fit": "2 cells of Ta₂Se₃(10-1) on 2 of V₃Sn(110), with [010] along [1-10], in 68.7 Å² and 104 atoms; the film is strained by +2.0% and −0.6% in the plane and −0.2% along its normal", "values": {"work_of_separation_J_per_m2": 2.72, "shortest_distance_across_A": 2.36, "contact_potential_eV": 0.75}, "standard_errors": {}, "definitions": {"work_of_separation_J_per_m2": "The energy to part the interface into two relaxed slabs, with the film still strained.", "shortest_distance_across_A": "The shortest distance between an atom of the substrate and one of the film.", "contact_potential_eV": "The film's work function less the substrate's, on the bare faces that join."}, "search": ["the learned potential PET-MAD, with D3's dispersion, relaxed 32 placings of 3 pairs of endings, and has a work of separation of 3.12 J/m² for this one", "V₃Sn ends, before relaxing and in one cell of its face, in V₂, V₂ at 0.9 Å, V₂ at 1.7 Å, Sn₂ at 2.6 Å", "Ta₂Se₃ ends, before relaxing and in one cell of its face, in Se₂, Se at 0.5 Å, Ta at 0.8 Å, Ta₂ at 1.8 Å"], "other_endings": [], "bonding": "shortest distance across 2.36 Å (Se–V, the film's atom first); contacts within 1.17 times their covalent radii and 0.7 Å of both atoms' shortest: Se–V 27.7 per nm² at 2.36–2.85 Å, Ta–V 13.1 per nm² at 2.65–3.15 Å", "structure": {"cell_A": [[0.0, 6.969, 0.0], [-9.855, 0.0, 0.0], [0.0, 0.0, 38.4]], "symbols": "Sn Sn V V V V V V Sn Sn V V V V V V Sn Sn V V V V V V Sn Sn V V V V V V Sn Sn V V V V V V Sn Sn V V V V V V Sn Sn V V V V V V Sn Sn V V V V V V Se Se Se Ta Ta Ta Ta Se Se Se Se Se Se Ta Ta Ta Ta Se Se Se Se Se Se Ta Ta Ta Ta Se Se Se Se Se Se Ta Ta Ta Ta Se Se Se", "substrate_atoms": 64, "positions_from_the_learned_potential_A": [[-4.93, 0.01, 7.44], [-2.46, 3.47, 7.45], [-2.46, 6.14, 8.39], [-4.93, 4.31, 8.39], [-3.7, 1.74, 9.28], [-1.23, 1.74, 9.28], [-2.47, 4.41, 10.04], [-4.93, 6.04, 10.03], [-4.93, 3.49, 10.98], [-2.47, 6.97, 10.98], [-2.47, 2.61, 11.81], [-4.93, 0.87, 11.81], [-3.7, 5.23, 12.69], [-1.23, 5.23, 12.69], [-2.46, 0.87, 13.56], [-4.93, 2.61, 13.56], [-4.93, 0.0, 14.43], [-2.46, 3.48, 14.43], [-2.47, 6.07, 15.19], [-4.93, 4.37, 15.24], [-3.71, 1.77, 16.07], [-1.2, 1.78, 16.12], [-2.43, 4.34, 17.04], [-4.98, 6.1, 17.02], [-4.93, 3.48, 17.79], [-2.5, 0.04, 17.69], [-2.48, 2.61, 18.78], [-4.94, 0.83, 18.84], [-3.76, 5.32, 19.46], [-1.24, 5.29, 19.39], [-2.27, 0.59, 20.24], [-4.93, 2.65, 20.27], [-9.85, 0.01, 7.44], [-7.39, 3.47, 7.45], [-7.39, 6.14, 8.39], [-9.85, 4.31, 8.39], [-8.63, 1.74, 9.28], [-6.16, 1.74, 9.28], [-7.39, 4.41, 10.04], [-0.0, 6.04, 10.03], [-0.0, 3.49, 10.98], [-7.39, 6.97, 10.98], [-7.39, 2.61, 11.81], [-0.0, 0.87, 11.81], [-8.62, 5.23, 12.69], [-6.16, 5.23, 12.69], [-7.39, 0.87, 13.56], [0.0, 2.61, 13.56], [0.0, 0.0, 14.43], [-7.39, 3.48, 14.43], [-7.39, 6.1, 15.3], [-0.0, 4.34, 15.29], [-8.61, 1.73, 16.15], [-6.18, 1.72, 16.13], [-7.41, 4.36, 17.07], [-9.83, 6.06, 17.05], [-9.83, 3.43, 17.91], [-7.39, 0.02, 17.92], [-7.35, 2.61, 18.87], [-0.02, 0.86, 18.68], [-8.62, 5.19, 19.56], [-6.08, 5.24, 19.65], [-7.38, 0.82, 20.57], [-0.34, 2.55, 20.57], [-0.48, 0.71, 30.83], [-3.72, 2.46, 30.96], [-6.69, 0.71, 30.55], [-8.5, 2.46, 30.02], [-1.83, 2.45, 29.25], [-4.29, 0.71, 29.15], [-7.46, 0.71, 28.01], [-9.36, 2.45, 27.67], [-2.39, 0.71, 27.49], [-5.49, 2.45, 27.38], [-7.45, 0.7, 25.18], [-0.83, 2.29, 25.0], [-3.94, 0.72, 24.3], [-5.7, 2.75, 24.63], [-8.73, 2.17, 23.35], [-1.52, 0.83, 23.04], [-4.56, 0.34, 21.73], [-6.34, 2.34, 22.22], [-9.73, 0.14, 21.05], [-2.74, 2.6, 21.43], [-0.48, 4.19, 30.83], [-3.72, 5.94, 30.96], [-6.69, 4.2, 30.55], [-8.5, 5.94, 30.02], [-1.83, 5.93, 29.25], [-4.29, 4.19, 29.15], [-7.46, 4.19, 28.01], [-9.36, 5.93, 27.67], [-2.39, 4.19, 27.49], [-5.49, 5.94, 27.38], [-7.79, 4.21, 25.12], [-0.97, 5.91, 24.77], [-3.62, 4.15, 24.66], [-5.68, 5.68, 24.51], [-8.79, 6.26, 23.4], [-1.38, 3.85, 23.15], [-4.65, 4.35, 22.25], [-6.62, 5.88, 22.03], [-9.06, 4.18, 21.85], [-2.53, 5.63, 21.65]], "relaxed_positions_A": [[-4.93, 0.01, 7.44], [-2.46, 3.47, 7.45], [-2.46, 6.14, 8.39], [-4.93, 4.31, 8.39], [-3.7, 1.74, 9.28], [-1.23, 1.74, 9.28], [-2.47, 4.41, 10.04], [-4.93, 6.04, 10.03], [-4.93, 3.49, 10.98], [-2.47, 6.97, 10.98], [-2.47, 2.61, 11.81], [-4.93, 0.87, 11.81], [-3.7, 5.23, 12.69], [-1.23, 5.23, 12.69], [-2.46, 0.87, 13.56], [-4.93, 2.61, 13.56], [-4.93, 0.0, 14.43], [-2.46, 3.48, 14.43], [-2.46, 6.09, 15.2], [-4.92, 4.36, 15.24], [-3.7, 1.76, 16.08], [-1.22, 1.77, 16.12], [-2.45, 4.34, 17.06], [-4.98, 6.1, 17.05], [-4.94, 3.46, 17.8], [-2.49, 0.02, 17.71], [-2.5, 2.59, 18.8], [-4.92, 0.83, 18.85], [-3.77, 5.3, 19.46], [-1.25, 5.25, 19.39], [-2.27, 0.63, 20.26], [-4.96, 2.66, 20.32], [-9.85, 0.01, 7.44], [-7.39, 3.47, 7.45], [-7.39, 6.14, 8.39], [-9.85, 4.31, 8.39], [-8.63, 1.74, 9.28], [-6.16, 1.74, 9.28], [-7.39, 4.41, 10.04], [-0.0, 6.04, 10.03], [-0.0, 3.49, 10.98], [-7.39, 6.97, 10.98], [-7.39, 2.61, 11.81], [-0.0, 0.87, 11.81], [-8.62, 5.23, 12.69], [-6.16, 5.23, 12.69], [-7.39, 0.87, 13.56], [0.0, 2.61, 13.56], [0.0, 0.0, 14.43], [-7.39, 3.48, 14.43], [-7.39, 6.11, 15.3], [0.01, 4.35, 15.26], [-8.62, 1.73, 16.15], [-6.19, 1.71, 16.14], [-7.42, 4.36, 17.08], [-9.84, 6.04, 17.06], [-9.85, 3.42, 17.9], [-7.4, 0.03, 17.94], [-7.37, 2.62, 18.92], [-0.03, 0.86, 18.71], [-8.61, 5.15, 19.58], [-6.07, 5.23, 19.67], [-7.37, 0.84, 20.61], [-0.33, 2.53, 20.57], [-0.47, 0.66, 30.91], [-3.71, 2.41, 31.03], [-6.68, 0.67, 30.63], [-8.49, 2.41, 30.1], [-1.82, 2.4, 29.33], [-4.28, 0.66, 29.23], [-7.45, 0.66, 28.09], [-9.35, 2.4, 27.75], [-2.38, 0.66, 27.57], [-5.48, 2.41, 27.46], [-7.47, 0.68, 25.23], [-0.86, 2.29, 25.04], [-3.97, 0.72, 24.34], [-5.7, 2.74, 24.71], [-8.81, 2.16, 23.37], [-1.5, 0.81, 23.07], [-4.57, 0.36, 21.74], [-6.35, 2.33, 22.3], [-9.72, 0.14, 21.06], [-2.73, 2.61, 21.46], [-0.47, 4.15, 30.91], [-3.71, 5.89, 31.03], [-6.68, 4.15, 30.63], [-8.49, 5.9, 30.1], [-1.82, 5.89, 29.33], [-4.28, 4.15, 29.23], [-7.45, 4.14, 28.09], [-9.35, 5.89, 27.75], [-2.38, 4.15, 27.57], [-5.48, 5.89, 27.46], [-7.81, 4.19, 25.15], [-0.96, 5.93, 24.84], [-3.66, 4.17, 24.74], [-5.7, 5.67, 24.57], [-8.81, 6.25, 23.39], [-1.42, 3.89, 23.22], [-4.64, 4.35, 22.33], [-6.61, 5.88, 22.04], [-9.1, 4.18, 21.88], [-2.55, 5.64, 21.65]], "largest_force_eV_per_A": 0.042}, "run_times": ["structure search with the learned potential PET-MAD and D3 (104 atoms): 308 s on 16 vCPUs (AMD EPYC).", "r²SCAN+rVV10 relaxation of a slab in our DFT code, 3 runs (40 to 104 atoms): 120 to 395 s each on 16 vCPUs (Intel Xeon).", "r²SCAN+rVV10 single point of a slab in our DFT code, 3 runs (40 to 104 atoms): 79 to 737 s each on 16 vCPUs (Intel Xeon)."]}